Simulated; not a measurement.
{"formula": "Sc2Se", "space_group": "Pnma", "property": "relaxed structure and formation energy", "method": {"name": "r²SCAN", "program": "dft", "known_error": "On compounds other than oxides and halides in our tests, it missed measured formation enthalpies by 0.06 eV per atom and volumes by 1.6% on average. Its competing phases and elements may have used any of our builds. Put on one zero, their energies agreed within 0.13 meV per atom in nine of ten, but about one magnetic run in fifty ended in another state."}, "notes": ["A learned potential took the relaxation's first steps, and DFT finished it. No distortion of lower symmetry was looked for, except any that an order of spins or orbitals brings, so the crystal may be unstable against one.", "The hull is built from a list of measured and predicted phases of these elements, in the same method. Most of those were relaxed by a learned potential and then loosely by DFT, which in a few left the potential's cell as it was.", "In our tests the cohesive energies of 22 transition metals missed by 0.4 eV per atom on average, and a compound carries its elements' errors in proportion.", "The states at the Fermi level are averaged over about 0.1 eV.", "A label such as Sc1 counts that element's sites, in the structure's order.", "The formation energy is relative to hcp Sc (ferromagnetic in r²SCAN, unlike the real metal; the moments lower that metal by about 40 meV per Sc atom) and trigonal Se.", "Our list of phases has no other structure of this formula, so none was compared."], "caution": "Some of these results are doubtful; see the notes after them.", "structure": {"cell": {"a": 19.612, "b": 3.682, "c": 10.243}, "sites": [["Sc", "4c", 0.0149, 0.25, 0.1134], ["Sc", "4c", 0.1112, 0.25, 0.8435], ["Sc", "4c", 0.1604, 0.25, 0.5409], ["Sc", "4c", 0.2632, 0.25, 0.2711], ["Sc", "4c", 0.3535, 0.25, 0.5846], ["Sc", "4c", 0.4673, 0.25, 0.8836], ["Se", "4c", 0.1241, 0.25, 0.2864], ["Se", "4c", 0.2388, 0.25, 0.9833], ["Se", "4c", 0.4299, 0.25, 0.1456]], "relaxed_in": "r²SCAN", "before_relaxation": {"source": "a guess, made by putting other elements into another crystal's structure, and relaxing or resizing it with learned potentials", "space_group": "Pnma", "cell": {"a": 19.486, "b": 3.674, "c": 10.221}, "sites": [["Sc", "4c", 0.014, 0.25, 0.1129], ["Sc", "4c", 0.1128, 0.25, 0.8418], ["Sc", "4c", 0.1597, 0.25, 0.5388], ["Sc", "4c", 0.2633, 0.25, 0.2662], ["Sc", "4c", 0.3526, 0.25, 0.5833], ["Sc", "4c", 0.467, 0.25, 0.8832], ["Se", "4c", 0.1247, 0.25, 0.2845], ["Se", "4c", 0.2399, 0.25, 0.981], ["Se", "4c", 0.4298, 0.25, 0.1468]]}}, "values": {"formation_energy_eV_per_atom": -1.198, "energy_above_hull_meV_per_atom": 25, "cohesive_energy_eV_per_atom": 4.73, "band_gap_eV": 0.0, "states_at_fermi_level_per_eV_per_atom": 0.72, "unenhanced_sommerfeld_coefficient_mJ_per_K2_per_mol_of_atoms": 1.7, "density_g_per_cm3": 4.55, "volume_Å3_per_atom": 20.55, "magnetic_order": "ferromagnetic", "kind_of_order_is_decided_in_this_method": false, "net_moment_μB_per_formula_unit": 0.42, "dimensions_of_bonding": 3, "is_polar": false, "nearest_neighbours_Å": {"Sc–Se": 2.7}, "neighbours": {"Sc1": "2 Se at 2.78 and 2.98 Å and 12 Sc at 3.02 to 3.76 Å", "Sc2": "3 Se (2 at 2.85 and 1 at 2.88 Å) and 11 Sc at 3.11 to 3.68 Å", "Sc3": "5 Se (1 at 2.70 and 4 at 2.77 Å) and 8 Sc at 3.25 to 3.68 Å", "Sc4": "4 Se (1 at 2.73, 2 at 2.85 and 1 at 2.99 Å) and 10 Sc at 3.16 to 3.68 Å [1 more Se at 3.51 Å]", "Sc5": "4 Se (2 at 2.78 and 2 at 2.80 Å) and 12 Sc at 3.16 to 3.81 Å", "Sc6": "5 Se (2 at 2.75, 2 at 2.76 and 1 at 2.78 Å) and 11 Sc at 3.28 to 3.87 Å", "Se1": "7 Sc at 2.70 to 2.80 Å", "Se2 and Se3": "8 Sc at 2.75 to 2.99 Å"}, "lowest_mixture_of_other_formulas": [{"formula": "ScSe", "space_group": "P6_3/mmc", "share_of_atoms": 0.667, "formation_energy_eV_per_atom": -1.836, "structure_is_by_analogy": true}, {"formula": "Sc", "share_of_atoms": 0.333}], "energy_above_that_mixture_meV_per_atom": 25}, "notes_on_the_results": {"notes": ["Through its 2 to 5 Se, each Sc shares a face with 0 to 1 Sc, edges with 2 to 11 Sc, and corners with 9 to 18 Sc (Sc–Se–Sc 64 to 151°).", "The ScSe in the mixture lies 33 meV per atom below a measured form, which is in space group Fm-3m (COD 1537916).", "The relaxed crystal is itself among the listed phases, one built by analogy with a form of Sc₂Te.", "The magnetic order is undecided, since the lowest states are too close to rank with confidence. DFT often gives a metal weak moments that the real one lacks, so this one's may not be real."]}, "run_times": {"relaxation_and_ground_state": ["The learned potential PET-MAD, first guess at the structure, which DFT may not use (36 atoms): 16 s on 4 vCPUs (AMD EPYC).", "r²SCAN single point (36 atoms, 12 k-points, spin-polarised): 60 s on 4 vCPUs (AMD EPYC).", "r²SCAN single point, 18 runs: from 13 s (36 atoms, 48 k-points, light settings) to 8.8 min (72 atoms, 66 k-points, spin-polarised) on 16 vCPUs (AMD EPYC), summing to 50 min.", "r²SCAN relaxation (36 atoms, 54 k-points, spin-polarised, 5 steps): 2.1 min on 16 vCPUs (AMD EPYC).", "r²SCAN single point with band energies (36 atoms, 132 k-points, bands at 83 k-points, spin-polarised): 3.4 min on 16 vCPUs (AMD EPYC).", "Together these used 15 vCPU-hours."]}}